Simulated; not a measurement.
{"formula": "Ba2MnNpS6", "space_group": "C2/m", "property": "Bader charges", "method": {"name": "r²SCAN, with Bader's analysis of the density", "program": "our DFT code", "known_error": "In our tests on over 100 crystals, our DFT code's and VASP's mean charges of an element differed by 0.01 e in the median, and by about 0.3 e at most, in perchlorates, where our DFT code's match a calculation with all the electrons."}, "notes": ["A Bader charge is not an oxidation state: in a salt it's usually smaller, and in an alloy it also counts how the atoms share the space.", "Our own script averages the atoms' charges, and gives any maximum of the density on a bond between two like atoms of a non-metal or metalloid to those atoms.", "The values leave out spin–orbit coupling.", "The remaining notes are on the crystal's structure and ground state.", "A partly filled 5f shell has several states in r²SCAN, and a calculation can end in one that is up to 0.1 eV per atom above the lowest, with another gap and another ranking of the magnetic orders.", "The ground state's moments on neptunium are the spins alone, without the orbital moments that spin–orbit coupling brings. The real moments on neptunium, and their order, may be quite different, or they may vanish.", "r²SCAN puts the filled 5f levels of neptunium too high and the empty ones too low, so the real gap may be much wider than r²SCAN's.", "The ground state's two gaps alone don't show whether spin–orbit coupling has inverted the bands.", "r²SCAN can choose the wrong magnetic order, or give one to a crystal that really has none."], "structure": {"cell": {"a": 12.157, "b": 6.987, "c": 7.124, "beta": 125.73}, "sites": [["Ba", "4i", 0.2524, 0, 0.7556], ["Mn", "2a", 0, 0, 0], ["Np", "2d", 0, 0.5, 0.5], ["S", "4i", 0.2448, 0, 0.3021], ["S", "8j", 0.0301, 0.2453, 0.7838]], "relaxed_in": "r²SCAN", "starting_structure": "a calculated one from the Alexandria database"}, "values": {"mean_charges_e": {"Ba": 1.55, "Mn": 1.34, "Np": 1.97, "S": -1.07}, "mean_basin_volumes_Å3": {"Ba": 26.8, "Mn": 10.2, "Np": 17.2, "S": 27.4}}, "ground_state": {"method": "r²SCAN", "program": "our DFT code", "energy_above_hull_meV_per_atom": 41, "magnetic_order": "ferromagnetic"}, "run_times": {"this_property": ["Our DFT code, r²SCAN single point with Bader charges (10 atoms, 162 k-points, spin-polarised): 36 s on 16 vCPUs (Intel Xeon)."]}}